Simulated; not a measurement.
{"formula": "VMnRuGa", "space_group": "P4mm", "property": "Bader charges", "method": {"name": "r²SCAN, with Bader's analysis of the density", "program": "our DFT code", "known_error": "In our tests on over 100 crystals, our DFT code's and VASP's mean charges of an element differed by 0.01 e in the median, and by about 0.3 e at most, in perchlorates, where our DFT code's match a calculation with all the electrons."}, "notes": ["A Bader charge is not an oxidation state: in a salt it's usually smaller, and in an alloy it also counts how the atoms share the space.", "Our own script averages the atoms' charges, and gives any maximum of the density on a bond between two like atoms of a non-metal or metalloid to those atoms.", "Electrons between the atoms, as in an electride, count as an atom's unless the density has a maximum there.", "The remaining notes are on the crystal's structure and ground state.", "r²SCAN can give a metal moments that are too large, or that the real one lacks, and can choose the wrong order."], "values": {"mean_charges_e": {"V": 0.9, "Mn": 0.05, "Ru": -0.96, "Ga": 0.02}, "mean_basin_volumes_Å3": {"V": 10.5, "Mn": 12.9, "Ru": 17.8, "Ga": 13.2}}, "structure": {"cell": {"a": 3.103, "c": 5.657}, "sites": [["V", "1a", 0, 0, 0], ["Mn", "1b", 0.5, 0.5, 0.2423], ["Ru", "1b", 0.5, 0.5, 0.7432], ["Ga", "1a", 0, 0, 0.4968]], "relaxed_in": "r²SCAN", "starting_structure": "a calculated one from the Alexandria database"}, "ground_state": {"method": "r²SCAN", "program": "our DFT code", "energy_above_hull_meV_per_atom": 95, "magnetic_order": "ferrimagnetic"}, "run_times": {"this_property": ["Our DFT code, r²SCAN single point with Bader charges (4 atoms, 3,888 k-points, spin-polarised): 2.9 min on 4 vCPUs (Intel Xeon)."]}}